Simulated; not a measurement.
{"formula": "V3Cr3Ga2", "space_group": "R32", "property": "surface energy and work function", "of": {"face": "(1 0 -1 1)", "terminations": ["VCrGa, with Cr at 1.21 Å beneath it as cut", "V, with VCrGa at 1.20 Å beneath it as cut"]}, "method": {"name": "r²SCAN on a slab", "program": "dft", "known_error": "In our r²SCAN tests on four faces of Fe and Ni, work functions were 0.25 to 1.0 eV too low, and Fe's mean surface energy matched measurement; other magnets' are untested."}, "notes": ["The slab was started in the crystal's magnetic order, and no other was tried at the face.", "The surface stress is rough: in our test on one face of a metal, it went from 0.8 to 1.9 N/m with the mesh and the thickness.", "The moments are sizes, for each element's outermost atoms, however deep those lie. Each is within a sphere whose radius is about 0.4 of its atom's shortest bond, so a change in that bond at the face changes the value by that alone.", "The cut breaks 21.6 V–Cr (2.41 to 2.95 Å), 17.3 V–Ga (2.66 to 2.74 Å), 13.0 V–V (2.94 to 2.99 Å), 8.6 Cr–Ga (2.65 Å) and 4.3 Cr–Cr (2.91 Å) bonds per nm², for the two new faces together.", "The slab's two sides differ, so its energy and stress are their means, and any pair of numbers is in the order of the terminations.", "The slab is bare and stoichiometric. A learned potential (PET-OMat) chose its cut and starting positions, from which r²SCAN relaxed it, with its middle held. A reconstruction may have been missed, and no other thickness was tried.", "The remaining notes are on the crystal's structure and ground state.", "r²SCAN puts the magnetic metals Cr, Fe and Co too low in energy beside many of their compounds, so one that has been made can seem unstable, most of all where that element is among its competing phases.", "r²SCAN can give a metal moments that are too large, or that the real one lacks, and can choose the wrong order.", "r²SCAN's large moments on V made several metals' volumes over 5% too large in our tests."], "structure": {"cell": {"a": 6.796, "c": 8.357}, "sites": [["V", "9d", 0.7463, 0, 0], ["Cr", "9e", 0.2607, 0, 0.5], ["Ga", "6c", 0, 0, 0.2554]], "relaxed_in": "r²SCAN", "starting_structure": "a calculated one from the Open Quantum Materials Database", "slab": {"atoms": 24, "thickness_A": 14.4, "surface_cell": {"a": 4.81, "b": 4.81, "gamma": 89.8}}}, "values": {"mean_surface_energy_J_per_m2": 2.13, "work_function_eV": [4.46, 3.55], "mean_tensile_surface_stress_averaged_over_directions_N_per_m": 1.3, "outer_atoms_move_out_from_slab_middle_A": [{"Cr": -0.21, "Ga": 0.09, "V": -0.06}, {"V": -0.02}], "moment_within_spheres_of_topmost_atoms_μB": [{"Cr": 2.78, "V": 1.95}, {"Cr": 2.8, "V": 2.23}], "their_moment_within_spheres_in_the_crystal_μB": [{"Cr": 2.47, "V": 1.74}, {"Cr": 2.47, "V": 1.74}]}, "ground_state": {"method": "r²SCAN", "program": "dft", "energy_above_hull_meV_per_atom": 42, "magnetic_order": "ferrimagnetic"}, "notes_on_the_results": {"notes": ["Another cut of this face gives 2.12 J/m².", "Another cut of this face gives 2.1 J/m²."]}, "run_times": {"this_property": ["The learned potential PET-OMat, first guess at the structure, which DFT may not use (8 atoms): 8 s on 4 vCPUs (Intel Xeon).", "The learned potential PET-OMat, screening and relaxations of candidate slabs, 3 runs (at most 96 atoms): from 53 s (1 face) to 2.6 min (12 faces) on 16 vCPUs, summing to 4.5 min.", "r²SCAN relaxation in a fixed cell, 8 runs (spin-polarised, cell with vacuum): from 79 s (24 atoms, 48 k-points, 6 steps) to 10 min (48 atoms, 24 k-points, 5 steps) on 16 vCPUs, summing to 37 min.", "r²SCAN single point, 14 runs (spin-polarised): from 62 s (16 atoms, 896 k-points) to 11 min (48 atoms, 48 k-points, cell with vacuum) on 16 vCPUs, summing to 53 min.", "Together these used 25 vCPU-hours.", "These runs were for 8 cuts of its faces together."]}}